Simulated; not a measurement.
{"formula": "NbCoP", "space_group": "Pnma", "property": "surface energy and work function", "of": {"face": "(0 0 1)", "termination": "Nb, with P at 0.37 Å beneath it as cut"}, "method": {"name": "r²SCAN on a slab", "program": "dft", "known_error": "In our r²SCAN tests on four faces of Fe and Ni, work functions were 0.25 to 1.0 eV too low, and Fe's mean surface energy matched measurement; other magnets' are untested."}, "notes": ["The slab was started in the crystal's magnetic order, and no other was tried at the face.", "The surface stress is rough: in our test on one face of a metal, it went from 0.8 to 1.9 N/m with the mesh and the thickness.", "The moments are sizes, for each element's outermost atoms, however deep those lie. Each is within a sphere whose radius is about 0.4 of its atom's shortest bond, so a change in that bond at the face changes the value by that alone.", "The cut breaks 27.4 Nb–Co (2.75 to 2.82 Å), 18.3 Nb–P (2.60 Å), 9.1 Co–P (2.35 Å) and 9.1 Nb–Nb (3.24 Å) bonds per nm², for the two new faces together.", "The slab is bare and stoichiometric. A learned potential (PET-OMat) chose its cut and starting positions, from which r²SCAN relaxed it. A reconstruction may have been missed, and no other thickness was tried.", "The remaining notes are on the crystal's structure and ground state.", "r²SCAN can give a metal moments that are too large, or that the real one lacks, and can choose the wrong order."], "structure": {"cell": {"a": 6.11, "b": 3.578, "c": 6.951}, "sites": [["Nb", "4c", 0.0218, 0.25, 0.1724], ["Co", "4c", 0.1436, 0.25, 0.5644], ["P", "4c", 0.2803, 0.25, 0.881]], "relaxed_in": "r²SCAN", "starting_structure": "a calculated one from the Materials Project", "slab": {"atoms": 24, "thickness_A": 13.9, "surface_cell": {"a": 3.58, "b": 6.11, "gamma": 90.0}}}, "values": {"surface_energy_J_per_m2": 2.57, "work_function_eV": 3.87, "tensile_surface_stress_averaged_over_directions_N_per_m": 3.4, "outer_atoms_move_out_from_slab_middle_A": {"Nb": -0.12}, "moment_within_spheres_of_topmost_atoms_μB": {"Co": 0.94}, "their_moment_within_spheres_in_the_crystal_μB": {"Co": 0.74}}, "ground_state": {"method": "r²SCAN", "program": "dft", "energy_above_hull_meV_per_atom": 0, "magnetic_order": "ferromagnetic"}, "run_times": {"this_property": ["The learned potential PET-OMat, first guess at the structure, which DFT may not use (12 atoms): 8 s on 4 vCPUs (AMD EPYC).", "The learned potential PET-OMat, screening and relaxations of candidate slabs, 3 runs (at most 96 atoms): from 51 s (1 face) to 2.5 min (13 faces) on 16 vCPUs, summing to 4.5 min.", "r²SCAN relaxation in a fixed cell, 4 runs (spin-polarised, cell with vacuum): from 1.9 min (24 atoms, 66 k-points, 5 steps) to 3.4 min (60 atoms, 24 k-points, 6 steps) on 16 vCPUs (AMD EPYC), summing to 10 min.", "r²SCAN single point, 6 runs (spin-polarised): from 38 s (12 atoms, 1,408 k-points) to 3.2 min (60 atoms, 48 k-points, cell with vacuum) on 16 vCPUs (AMD EPYC), summing to 9.4 min.", "Together these used 6.5 vCPU-hours.", "These runs were for 3 cuts of its faces together."]}}